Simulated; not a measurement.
{"title": "Selective deposition: binding and first reactions of Mo(NtBu)₂(NMe₂)₂ [bis(tert-butylimido)bis(dimethylamido)molybdenum] on amorphous Ta₂O₅ with 4.7 OH per nm²", "notation": "A star marks what is bound to the surface. NtBu is tert-butylimido and NMe₂ is dimethylamido.", "series": [{"series": "Selective deposition: Mo(NtBu)₂(NMe₂)₂ [bis(tert-butylimido)bis(dimethylamido)molybdenum] on each surface", "what_changes": "the surface"}, {"series": "Selective deposition: each precursor on amorphous Ta₂O₅ with 4.7 OH per nm²", "what_changes": "the precursor"}], "method": {"slab": "The slab was cut from a glass that the learned potential PET-MAD-S 1.6 quenched from the melt, and that r²SCAN+rVV10 relaxed to zero stress. Its lower part is held, and carries three split water molecules. That potential placed the water, and annealed the slab, and r²SCAN+rVV10 then chose among several forms. For this record DFT relaxed all but the 49 held atoms of the slab's 102 (Ta₂₄H₁₂O₆₆), in a periodic cell of 11.13 by 11.42 Å at 92° (1.27 nm²) that is 35 Å high.", "dft": "Plane-wave PAW DFT, with a cutoff of 540 eV (around which the plane waves fade out), the Γ point alone, Gaussian smearing of 0.01 eV and a dipole correction. Each gas is one molecule in a box, at the same cutoff. Structures were converged on r²SCAN+rVV10's own forces, to 0.03 eV/Å unless a doubt says otherwise, by our optimiser, in which a learned potential only chooses the next point. Each energy is then a single point with a search for lower electronic states, magnetic ones included. The values in HSE06-D3(BJ), optB88-vdW, rev-vdW-DF2 and ωB97M-V are such single points on r²SCAN+rVV10's structures, and not those methods' own minima or saddles. The values on a finer k-mesh are single points on the same structures.", "search_for_poses": "Poses of the whole molecule were proposed by the learned potential PET-MAD-S 1.6.0 and another learned potential, from 240 starts and by brief heating. DFT relaxed 7 of the lowest. The bound state is the lowest that stayed whole, of those and of the reactions' own starts, and a lower one may exist.", "search_for_reactions": "The sorts of reaction were chosen by rule, from the molecule's groups and the face's sites. Each was searched with the potential PET-MAD (PET-MAD-S 1.6, learned from r²SCAN without spin), with D3(BJ) added, from many docked starts at a few sites of each kind and from the lowest poses, by climbing from half-made bonds and by driving them. A second search with a learned potential proposed further paths. DFT followed the likeliest paths of the likeliest sorts, going by their tops and by how firmly their products are held. A product is its own path's, and a lower one may lie at another site. A saddle has a negative curvature in DFT, and was followed down on both sides. No barrier was searched for between the gas, the bound state and a path's own start. A lower path, or another reaction altogether, may exist.", "warnings": "The optimiser's points go through the program's interface for dynamics, which can warn of a trajectory's energy whenever the search jumps to an unrelated structure. A real change of electronic state at a given structure shows against its single point, and is then listed as a doubt.", "states": "All of these are r²SCAN+rVV10's, unless a key names another method. An atom's number is its place in the cell, and a bonded neighbour is any atom within about 1.3 times the sum of the covalent radii, which at a saddle can be a mere contact. Energies count from the surface before the step, with any arriving gas far away. An imaginary wavenumber is from DFT's curvature along a direction that the optimiser's model gave, so its size is a lower limit. A slab's gap and edges are those of the whole thin slab at its k-points, surface states and underside included, so they aren't the material's own. Where a molecule has no bound empty level, its LUMO is a state of its box. The dipole is the whole cell's, and is positive where its positive end is on top. Positions are those of the molecule and the atoms that hold it, with the vacuum along +z."}, "known_errors": ["This method's transition states missed our check against measurements: r²SCAN+rVV10 put 18 of 19, mostly of small molecules on silicon and metals, lower against the gas than experiments do, and was off by 0.38 eV on average (76% of their mean size, or 3.7 decades in a rate at 250 °C), and rev-vdW-DF2 by 0.30 eV (59%). A second check judged r²SCAN+rVV10's mean errors by pass marks that we fixed beforehand. Its measurements are mostly of small molecules, and its desorptions mostly of weakly bound ones, near 200 K. The 55 free-energy barriers to desorption from metals were 22% off, mostly too high, which passes, but is no better than guessing one value for all (rev-vdW-DF2 was 30% off, mostly too low, and misses). Without Au and Ag r²SCAN+rVV10's error is 32%, which would miss. The 31 on bare oxides and graphite were 18% off, which passes (rev-vdW-DF2 was 29% off, and misses). The 20 prefactors of desorption were 1.5 decades off, mostly too high, which only just passes, but is no better than guessing one value for all. The 16 free-energy barriers to a first reaction on metals were 26% off, mostly too low, which misses (rev-vdW-DF2 was 26% off, mostly too low, and misses). The 14 free-energy barriers to a layer's decomposition on metals were 51% off, mostly too high, which misses, and is no better than guessing one value for all (rev-vdW-DF2 was 50% off, and misses). The worst was four times too high, in a perfect layer that left its fragments no free site, and 3 more layers gave no value. The 10 chances that a precursor reacts at a collision were 4.2 decades off, too high in 8, which misses, and is no better than guessing one value for all (rev-vdW-DF2 was 4.0 decades off, too high in 8, and misses). About half of those references are our estimates from the dose that saturates a face, whereas the calculation is for its best site. The 12 chances that H₂ or CH₄ reacts at a collision with a metal were 1.6 decades off, too high in 12, which passes (rev-vdW-DF2 was 1.0 decades off, too high in 10, and passes). The 43 full layers' densities were 27% off, which misses. On metals the outcome was right for 42 of 43 molecules that react on heating, and 18 of 27 that leave whole, which misses. Another 5 of its slowest cases hadn't ended. No rate was checked for a precursor of Mo, Ru or Hf, on a native oxide, or for any precursor on a layer.", "In r²SCAN+rVV10, 39 bound states moved by 0.02 eV on average (1% of the binding), and by 0.2 eV at most. The tops of 34 fastest reactions moved by 0.11 eV (11% of the barrier): four were lower by 0.1 to 0.5 eV, and three were higher, the worst by 0.8 and 1.2 eV. Once a slower reaction's top fell by 0.5 eV, which made it the fastest. Both searches share their potentials and their rules for sites, so they can miss the same path.", "Outside the rates, energies are electronic ones, extrapolated to no smearing, with no zero-point, thermal or entropy terms and no spin–orbit coupling. They hold for this slab and coverage, and the slab's size wasn't varied for this case.", "The face is one ideal slab, without steps, defects or impurities other than any that its description names, and it carries one such molecule in each cell.", "These are calculated steps on ideal slabs, and no forecast of whether or where a film grows, even where the methods agree. A rule that we built on such steps called 22 of 50 published cases of selective deposition rightly (44%), where always saying “no selectivity” gets 25.", "The Ta₂O₅ slab isn't in its lowest form. The values here count from the slab as it was prepared, unless they say otherwise."], "doubts": ["This is one patch of 1.3 nm² of one glass, whose sites differ from each other and from other patches'.", "Some of these results are doubtful; see the notes after them."], "binding": {"value": {"quantity": "adsorption energy, which is negative where it binds. With its sign turned it's the barrier to desorption, if none lies in the way of adsorption", "eV": {"r²SCAN+rVV10": -1.92, "HSE06-D3(BJ)": -2.06, "optB88-vdW": -2.09, "rev-vdW-DF2": -1.61, "ωB97M-V": -2.04, "r²SCAN+rVV10 on a finer k-mesh": -1.93}, "agreement": "The slab's 5 methods with dispersion agree on the sign, and span 0.48 eV, or 25% of r²SCAN+rVV10's value."}, "relaxed_poses_above_the_lowest_in_r²SCAN+rVV10_eV": "0.00 (it reacted), 0.60, 0.60, 0.60, 0.74, 0.94, 0.99. These are the relaxations' own energies, before any search for a lower magnetic state.", "held_by": "1 bond between its N and the face's Ta and 1 bond between its Mo and the face's O", "shortest_distances_Å": {"its N to the face's Ta": 2.17, "its Mo to the face's O": 2.21}, "its_most_stretched_bond": "Mo–N, by 15%", "states": {"the surface alone": {"bonded_neighbours_Å": {"Ta72": "O56 1.88, O82 1.89, O68 1.90, O66 1.91, O63 2.05", "O82": "H99 0.96, Ta72 1.89"}, "bader_charges_e": {"Ta72": 2.99, "O82": -1.19}, "gap_eV": {"r²SCAN+rVV10": 3.77, "HSE06-D3(BJ)": 4.87}, "band_edges_from_the_vacuum_eV": {"r²SCAN+rVV10": {"highest_filled": -6.63, "lowest_empty": -2.87}, "HSE06-D3(BJ)": {"highest_filled": -7.41, "lowest_empty": -2.54}}, "dipole_e_Å": 0.37}, "the free molecule": {"bonded_neighbours_Å": {"Mo103": "N108 1.76, N122 1.76, N133 1.97, N142 1.97", "N142": "C143 1.45, C141 1.45, Mo103 1.97"}, "bader_charges_e": {"Mo103": 2.28, "N142": -1.19}, "homo_lumo_gap_eV": {"r²SCAN+rVV10": 3.37, "HSE06-D3(BJ)": 4.25}}, "the bound molecule": {"bonded_neighbours_Å": {"Ta72": "O68 1.92, O56 1.92, O66 1.95, O82 2.02, O63 2.06, N142 2.17", "O82": "H99 0.96, Ta72 2.02, Mo103 2.21", "Mo103": "N108 1.75, N122 1.75, N133 1.96, N142 2.27, O82 2.21", "N142": "C143 1.47, C141 1.48, Ta72 2.17, Mo103 2.27"}, "bader_charges_e": {"Ta72": 3.01, "O82": -1.23, "Mo103": 2.3, "N142": -1.23, "sum over the atoms from the gas": 0.18}, "gap_eV": {"r²SCAN+rVV10": 2.21, "HSE06-D3(BJ)": 3.03}, "dipole_e_Å": 0.56}}, "vibrations": {"method": "r²SCAN+rVV10, harmonic, with imaginary wavenumbers written as negative", "moving_atoms": "C12H31MoN4O", "zero_point_energy_less_the_reactants_eV": 0.13, "wavenumbers_per_cm": [3772, 3133, 3114, 3113, 3112, 3112, 3111, 3105, 3103, 3100, 3097, 3096, 3091, 3089, 3088, 3086, 3081, 3046, 3023, 3017, 3016, 3010, 3010, 3008, 3006, 2989, 2980, 2976, 2965, 2947, 2939, 1510, 1505, 1503, 1502, 1498, 1490, 1487, 1486, 1485, 1484, 1481, 1478, 1476, 1475, 1472, 1471, 1468, 1466, 1461, 1459, 1451, 1445, 1427, 1422, 1406, 1399, 1375, 1370, 1369, 1361, 1275, 1263, 1243, 1231, 1228, 1225, 1219, 1209, 1183, 1170, 1167, 1149, 1139, 1122, 1111, 1095, 1065, 1044, 1042, 1040, 1037, 1033, 988, 959, 950, 921, 919, 918, 916, 908, 881, 809, 808, 606, 596, 581, 577, 552, 534, 524, 503, 475, 462, 426, 401, 381, 376, 372, 351, 347, 334, 331, 328, 309, 308, 304, 297, 291, 288, 267, 260, 244, 239, 236, 225, 222, 214, 201, 192, 181, 175, 162, 116, 111, 88, 78, 75, 70, 62, 61, 57, 53, 47, 31, 24, 22]}, "positions_Å": "O56 9.33 3.14 14.71; O63 8.33 5.73 15.17; O66 6.34 4.34 15.38; O68 7.46 2.07 16.30; Ta72 8.11 3.86 16.01; O82 9.80 4.38 16.99; H99 10.65 4.43 16.54; Mo103 9.60 3.81 19.12; C104 13.08 5.31 19.25; C105 11.78 6.04 19.58; C106 11.53 7.16 18.56; C107 11.85 6.63 21.00; N108 10.65 5.14 19.54; H109 13.03 4.89 18.24; H110 13.24 4.49 19.96; H111 13.92 6.00 19.30; H112 10.60 7.68 18.79; H113 12.35 7.88 18.57; H114 11.46 6.75 17.55; H115 11.99 5.84 21.73; H116 10.93 7.17 21.23; H117 12.69 7.33 21.07; C118 10.73 -0.09 18.87; C119 11.28 1.25 18.36; C120 12.67 1.51 18.95; C121 11.36 1.24 16.83; N122 10.36 2.28 18.77; H123 10.77 -0.13 19.96; H124 9.69 -0.20 18.57; H125 11.32 -0.92 18.47; H126 13.08 2.44 18.56; H127 12.62 1.58 20.04; H128 13.35 0.69 18.68; H129 10.37 1.11 16.38; H130 11.99 0.41 16.49; H131 11.79 2.17 16.45; C132 8.12 2.16 21.15; N133 8.66 3.46 20.80; C134 8.40 4.45 21.82; H135 7.03 2.21 21.28; H136 8.34 1.43 20.38; H137 8.55 1.81 22.10; H138 7.33 4.66 21.92; H139 8.92 5.38 21.59; H140 8.75 4.09 22.80; C141 7.43 5.75 18.25; N142 7.63 4.28 18.08; C143 6.45 3.59 18.61; H144 7.35 5.99 19.32; H145 6.51 6.07 17.76; H146 8.28 6.30 17.83; H147 6.24 3.94 19.63; H148 6.61 2.52 18.63; H149 5.57 3.80 17.99"}, "reactions": [{"sort": "exchange of its NMe₂ with the face's O–H", "equation": "O–H* + Mo(NtBu)₂(NMe₂)₂ → O–Mo(NtBu)₂(NMe₂)* + HNMe₂", "reacting_bonds": {"where_the_path's_search_began": "at an OH bonded to one Ta, with that group's own hydrogen", "bonds_to_form": ["H99–N142", "Mo103–O82"], "bonds_to_break": ["O82–H99"], "bonds_free_to_break_or_stay": ["Mo103–N142"]}, "outcome": "No barrier was found along this path. DFT followed it downhill to the reacted state. It starts 0.50 eV below the reactants apart, with the gas's nearest atom 2.3 Å from one of the surface's. The product has a lower form, which DFT relaxed from another start, and the way to it wasn't calculated.", "values": [{"quantity": "reaction energy with all the products on the surface, from the reactants apart", "eV": {"r²SCAN+rVV10": -2.36, "HSE06-D3(BJ)": -2.51, "optB88-vdW": -2.48, "rev-vdW-DF2": -2.03, "ωB97M-V": -2.41, "r²SCAN+rVV10 on a finer k-mesh": -2.35}, "agreement": "The slab's 5 methods with dispersion agree on the sign, and span 0.48 eV, or 20% of r²SCAN+rVV10's value."}, {"quantity": "reaction energy with the by-product in the gas, from the reactants apart", "eV": {"r²SCAN+rVV10": -1.38, "HSE06-D3(BJ)": -1.58, "optB88-vdW": -1.45, "rev-vdW-DF2": -1.17, "ωB97M-V": -1.44, "r²SCAN+rVV10 on a finer k-mesh": -1.38}, "agreement": "The slab's 5 methods with dispersion agree on the sign, and span 0.41 eV, or 30% of r²SCAN+rVV10's value."}, {"quantity": "the same, with the product in its settled form", "eV": {"r²SCAN+rVV10": -1.51, "HSE06-D3(BJ)": -1.76, "optB88-vdW": -1.61, "rev-vdW-DF2": -1.3, "ωB97M-V": -1.58, "r²SCAN+rVV10 on a finer k-mesh": -1.51}, "agreement": "The slab's 5 methods with dispersion agree on the sign, and span 0.46 eV, or 30% of r²SCAN+rVV10's value."}, {"quantity": "desorption energy of the by-product, which includes the surface's relaxation afterwards, with no barrier searched for", "eV": {"r²SCAN+rVV10": 0.98, "HSE06-D3(BJ)": 0.93, "optB88-vdW": 1.03, "rev-vdW-DF2": 0.86, "ωB97M-V": 0.97, "r²SCAN+rVV10 on a finer k-mesh": 0.96}, "agreement": "The slab's 5 methods with dispersion agree on the sign, and span 0.17 eV, or 17% of r²SCAN+rVV10's value."}], "states": [{"state": "the path's start", "is": "no minimum, but the point from which DFT's free relaxation began, as the potential's search placed it", "energy_eV": -0.5, "lengths_Å": {"H99–N142": 2.35, "Mo103–O82": 4.33, "O82–H99": 0.97, "Mo103–N142": 2.0}}, {"state": "the path's end", "is": "a minimum", "energy_eV": -2.36, "lengths_Å": {"H99–N142": 1.02, "Mo103–O82": 2.04, "O82–H99": 2.57, "Mo103–N142": 2.42}, "bonded_neighbours_Å": {"O82": "Ta72 1.80, Mo103 2.04", "H99": "N142 1.02", "Mo103": "N108 1.75, N122 1.75, N133 1.98, N142 2.42, O82 2.04", "N142": "H99 1.02, C143 1.47, C141 1.47, Mo103 2.42"}, "bader_charges_e": {"O82": -1.16, "H99": 0.39, "Mo103": 2.33, "N142": -1.07}, "gap_eV": {"r²SCAN+rVV10": 2.43, "HSE06-D3(BJ)": 3.3}, "dipole_e_Å": 0.64}, {"state": "the surface after the step", "is": "a minimum", "lengths_Å": {"Mo103–O82": 1.95}, "bonded_neighbours_Å": {"O82": "Ta72 1.84, Mo103 1.95", "Mo103": "N108 1.74, N122 1.75, N133 1.95, O82 1.95"}, "bader_charges_e": {"O82": -1.16, "Mo103": 2.32}, "gap_eV": {"r²SCAN+rVV10": 3.06, "HSE06-D3(BJ)": 3.95}, "band_edges_from_the_vacuum_eV": {"r²SCAN+rVV10": {"highest_filled": -5.36, "lowest_empty": -2.3}, "HSE06-D3(BJ)": {"highest_filled": -5.93, "lowest_empty": -1.98}}, "dipole_e_Å": 0.77}, {"state": "the leaving gas", "is": "a molecule of C₂H₇N", "lengths_Å": {"H99–N142": 1.01}, "bonded_neighbours_Å": {"H99": "N142 1.01", "N142": "H99 1.01, C141 1.45, C143 1.45"}, "bader_charges_e": {"H99": 0.34, "N142": -1.03}, "homo_lumo_gap_eV": {"r²SCAN+rVV10": 5.15, "HSE06-D3(BJ)": 5.6}}, {"state": "the settled product", "bonded_neighbours_Å": {"O82": "Ta72 1.83, Mo103 1.98", "Mo103": "N108 1.74, N122 1.75, N133 1.94, O82 1.98"}, "bader_charges_e": {"O82": -1.17, "Mo103": 2.31}, "gap_eV": {"r²SCAN+rVV10": 2.74, "HSE06-D3(BJ)": 3.62}, "dipole_e_Å": 0.58}], "positions_Å": {"the surface after the step": "Ta72 8.06 3.78 15.88; O82 8.74 4.16 17.55; Mo103 8.21 4.81 19.31; C104 4.46 4.56 18.19; C105 5.07 4.41 19.59; C106 4.72 3.04 20.18; C107 4.57 5.53 20.51; N108 6.50 4.49 19.47; H109 4.81 3.75 17.54; H110 4.75 5.51 17.75; H111 3.37 4.52 18.25; H112 5.14 2.93 21.18; H113 3.63 2.93 20.24; H114 5.11 2.24 19.54; H115 4.79 6.51 20.07; H116 5.05 5.46 21.49; H117 3.49 5.45 20.64; C118 7.85 8.32 20.82; C119 8.27 7.91 19.40; C120 7.12 8.16 18.42; C121 9.51 8.70 18.96; N122 8.60 6.51 19.40; H123 6.97 7.75 21.13; H124 8.65 8.13 21.52; H125 7.60 9.39 20.84; H126 7.44 7.87 17.41; H127 6.24 7.58 18.68; H128 6.86 9.22 18.43; H129 10.35 8.51 19.62; H130 9.30 9.77 18.98; H131 9.80 8.40 17.95; C132 10.21 4.45 21.56; N133 9.14 3.89 20.75; C134 8.65 2.63 21.28; H135 11.06 3.77 21.60; H136 10.54 5.40 21.15; H137 9.87 4.62 22.60; H138 9.47 1.90 21.33; H139 7.88 2.22 20.64; H140 8.25 2.75 22.29"}}, {"sort": "addition of the face's O–H to its tert-butylimido ligand", "equation": "O–H* + Mo(NtBu)₂(NMe₂)₂ → O–Mo(NtBu)(NHtBu)(NMe₂)₂*", "reacting_bonds": {"where_the_path's_search_began": "at an OH bonded to one Ta, with that group's own hydrogen", "bonds_to_form": ["H99–N108", "Mo103–O82"], "bonds_to_break": ["O82–H99"]}, "outcome": "One saddle was found on the path.", "doubts": ["Some of these results are doubtful; see the notes after them."], "values": [{"quantity": "barrier, from the bound molecule to the highest saddle", "eV": {"r²SCAN+rVV10": 0.63, "HSE06-D3(BJ)": 0.7, "optB88-vdW": 0.67, "rev-vdW-DF2": 0.54, "ωB97M-V": 0.91, "r²SCAN+rVV10 on a finer k-mesh": 0.64}, "agreement": "The slab's 5 methods with dispersion span 0.37 eV, or 59% of r²SCAN+rVV10's value."}, {"quantity": "energy of the highest saddle, from the reactants apart", "eV": {"r²SCAN+rVV10": -1.29, "HSE06-D3(BJ)": -1.36, "optB88-vdW": -1.42, "rev-vdW-DF2": -1.07, "ωB97M-V": -1.13, "r²SCAN+rVV10 on a finer k-mesh": -1.28}, "agreement": "The slab's 5 methods with dispersion agree on the sign, and span 0.35 eV, or 27% of r²SCAN+rVV10's value."}, {"quantity": "reaction energy with all the products on the surface, from the reactants apart", "eV": {"r²SCAN+rVV10": -1.98, "HSE06-D3(BJ)": -2.0, "optB88-vdW": -2.09, "rev-vdW-DF2": -1.69, "ωB97M-V": -1.88, "r²SCAN+rVV10 on a finer k-mesh": -1.98}, "agreement": "The slab's 5 methods with dispersion agree on the sign, and span 0.40 eV, or 20% of r²SCAN+rVV10's value."}], "states": [{"state": "the saddle", "is": "a saddle", "energy_eV": -1.29, "lengths_Å": {"H99–N108": 1.41, "Mo103–O82": 3.29, "O82–H99": 1.11}, "angles_deg": {"O82–H99–N108": 179, "H99–O82–Mo103": 33}, "imaginary_wavenumber_per_cm": 112, "bonded_neighbours_Å": {"O82": "H99 1.11, Ta72 1.82", "H99": "O82 1.11", "Mo103": "N122 1.75, N108 1.82, N133 1.94, N142 1.94", "N108": "C105 1.46, Mo103 1.82"}, "bader_charges_e": {"O82": -1.18, "H99": 0.6, "Mo103": 2.28, "N108": -1.24, "sum over the atoms from the gas": 0.18}, "gap_eV": {"r²SCAN+rVV10": 2.73, "HSE06-D3(BJ)": 3.6}, "dipole_e_Å": 0.96}, {"state": "the path's end", "is": "a minimum", "energy_eV": -1.98, "lengths_Å": {"H99–N108": 1.02, "Mo103–O82": 2.18, "O82–H99": 2.07}, "bonded_neighbours_Å": {"O82": "Ta72 1.79, Mo103 2.18", "H99": "N108 1.02", "Mo103": "N122 1.73, N133 1.95, N142 1.95, N108 1.98, O82 2.18", "N108": "H99 1.02, C105 1.47, Mo103 1.98"}, "bader_charges_e": {"O82": -1.15, "H99": 0.39, "Mo103": 2.37, "N108": -1.19, "sum over the atoms from the gas": 0.44}, "gap_eV": {"r²SCAN+rVV10": 2.65, "HSE06-D3(BJ)": 3.45}, "dipole_e_Å": 1.05}], "notes_on_the_results": {"doubts": ["In the saddle the molecule comes within 2.8 Å of its periodic image, so the values are those of a crowded layer."]}}], "other_sorts_that_were_searched": [{"sort": "scission of its Mo–NMe₂ bond", "equation": "Mo(NtBu)₂(NMe₂)₂ → Mo(NtBu)₂(NMe₂)* + NMe₂*", "outcome": "The potential ranked it behind those above, so DFT didn't follow it."}], "rates": {"about": "Rates are by transition-state theory, from each named method's energies on r²SCAN+rVV10's structures, with a value for each temperature. The spread is the range of the methods' logarithms. rev-vdW-DF2 and optB88-vdW are close kin, so their agreement shows little. Gases are ideal, with their translation, rigid rotation, symmetry number and spin. Calculated vibrations are r²SCAN+rVV10's harmonic ones, of the whole molecule and of the surface's light atoms that it engages. A small imaginary one counts as real, and any under 50 cm⁻¹ is raised to that. Estimated vibrations come from a rule of ours, which turns a gas's rigid motions into soft vibrations and is fitted to calculated ones, so their prefactors are only typical ones. On 919 calculated states, most of them outside that fit, it misses the free energy's thermal part by 12% on average (about 13-fold in a rate at 280 °C), and by far more with bulky ligands, so it's shifted to match a like calculated state where there is one. Every site is taken to cover 0.2 nm², to match the calculated one, to ignore its neighbours and to trap each molecule that strikes it while it's empty. Desorption follows from that by detailed balance. “At once” marks a constant over kT/h, about 10¹³ s⁻¹, where this theory fails and no spread is given. A reaction's rate is how fast an unreacted site is converted for good, if that were its only reaction. A product can fall back until its by-product leaves, or until a further step uses it up, which is assumed to take a second. Only the time that a site spends unreacted is counted, so a rate can exceed that step's. A reaction with no barrier, whose product lies below the bound molecule, is taken straight from the gas, with no wait as that molecule, so its rate is an upper limit. The rate includes the wait for a molecule, so it can't exceed the collisions, and methods that all reach that limit may still differ on the barrier. Tunnelling, other conformers and a weakly bound molecule's free gliding are left out, so the spread isn't the whole error. These are single steps on an ideal face, and not rates of growth.", "celsius": [150, 250, 350, 450], "gas_pressure_Pa": 10, "log10_collisions_with_a_site_per_second": [4.2, 4.1, 4.1, 4.0], "the_whole_molecule": {"vibrations": "calculated", "entropy_of_adsorption_J_per_mol_K_at_250_C_and_1_bar": -267, "desorption": {"log10_prefactor_per_second_at_250_C": 21.9, "arrhenius_activation_energy_eV_at_250_C": {"r²SCAN+rVV10": 1.78, "rev-vdW-DF2": 1.47, "optB88-vdW": 1.95, "HSE06-D3(BJ)": 1.92, "ωB97M-V": 1.91}, "log10_rate_constant_per_second": {"r²SCAN+rVV10": [0.6, 4.7, 7.4, 9.4], "rev-vdW-DF2": [4.3, 7.7, 10.0, 11.6], "optB88-vdW": [-1.4, 3.0, 6.0, 8.2], "HSE06-D3(BJ)": [-1.0, 3.3, 6.3, 8.4], "ωB97M-V": [-0.9, 3.5, 6.4, 8.5], "spread": [5.7, 4.7, 4.0, 3.4]}}, "log10_share_of_sites_taken_if_it_did_not_react": {"r²SCAN+rVV10": [0.0, -0.7, -3.4, -5.3], "rev-vdW-DF2": [-0.4, -3.6, -5.9, -7.5], "optB88-vdW": [0.0, 0.0, -2.0, -4.2], "HSE06-D3(BJ)": [0.0, -0.1, -2.2, -4.4], "ωB97M-V": [0.0, -0.1, -2.4, -4.5], "spread": [0.4, 3.6, 3.9, 3.3]}}, "reactions": [{"equation": "O–H* + Mo(NtBu)₂(NMe₂)₂ → O–Mo(NtBu)₂(NMe₂)* + HNMe₂", "note": "No barrier was found on the path to its product, so its rate is an upper limit.", "vibrations": "calculated", "desorption_of_its_by_product": {"log10_prefactor_per_second_at_250_C": 18.4, "arrhenius_activation_energy_eV_at_250_C": {"r²SCAN+rVV10": 0.86, "rev-vdW-DF2": 0.74, "optB88-vdW": 0.91, "HSE06-D3(BJ)": 0.8, "ωB97M-V": 0.85}, "log10_rate_constant_per_second": {"r²SCAN+rVV10": [8.1, 10.1, 11.4, 12.4], "rev-vdW-DF2": [9.6, 11.3, 12.4, "at once"], "optB88-vdW": [7.5, 9.6, 11.0, 12.0], "HSE06-D3(BJ)": [8.8, 10.6, 11.9, 12.7], "ωB97M-V": [8.2, 10.2, 11.5, 12.4], "spread": [2.1, 1.7, 1.4, null]}}, "log10_chance_that_a_colliding_molecule_reacts_before_it_leaves": {"r²SCAN+rVV10": [0.0, 0.0, 0.0, 0.0], "rev-vdW-DF2": [0.0, 0.0, 0.0, 0.0], "optB88-vdW": [0.0, 0.0, 0.0, 0.0], "HSE06-D3(BJ)": [0.0, 0.0, 0.0, 0.0], "ωB97M-V": [0.0, 0.0, 0.0, 0.0], "spread": [0.0, 0.0, 0.0, 0.0]}, "log10_rate_per_site_per_second_if_it_were_the_only_reaction": {"r²SCAN+rVV10": [4.2, 4.1, 4.1, 4.0], "rev-vdW-DF2": [4.2, 4.1, 4.1, 4.0], "optB88-vdW": [4.2, 4.1, 4.1, 4.0], "HSE06-D3(BJ)": [4.2, 4.1, 4.1, 4.0], "ωB97M-V": [4.2, 4.1, 4.1, 4.0], "spread": [0.0, 0.0, 0.0, 0.0]}}, {"equation": "O–H* + Mo(NtBu)₂(NMe₂)₂ → O–Mo(NtBu)(NHtBu)(NMe₂)₂*", "note": "By r²SCAN+rVV10 at 150 °C its product mostly falls back, so its rate rests on the assumed further step, and would be higher if that is quicker.", "vibrations": "calculated and estimated", "over_its_transition_state_from_the_bound_molecule": {"log10_prefactor_per_second_at_250_C": 13.1, "log10_rate_constant_per_second": {"r²SCAN+rVV10": [5.6, 7.1, 8.0, 8.7], "rev-vdW-DF2": [6.8, 8.0, 8.8, 9.4], "optB88-vdW": [5.2, 6.7, 7.8, 8.5], "HSE06-D3(BJ)": [4.9, 6.4, 7.5, 8.3], "ωB97M-V": [2.3, 4.4, 5.8, 6.8], "spread": [4.5, 3.6, 3.0, 2.6]}}, "log10_rate_per_site_per_second_if_it_were_the_only_reaction": {"r²SCAN+rVV10": [0.7, -0.1, -2.9, -5.0], "rev-vdW-DF2": [0.6, -2.8, -5.2, -7.0], "optB88-vdW": [0.0, -0.1, -2.0, -4.2], "HSE06-D3(BJ)": [-0.7, -0.6, -2.7, -4.8], "ωB97M-V": [-2.0, -1.7, -3.7, -5.6], "spread": [2.7, 2.7, 3.2, 2.8]}}]}, "notes_on_the_results": {"doubts": ["The bound molecule comes within 2.8 Å of its periodic image, so its energy includes that contact.", "The search for poses also met a reacted state (Mo(NtBu)₂(NMe₂)₂ → MoC₁₂H₃₀N₄(H)*, with what it took from the face in brackets) at about -2.5 eV in r²SCAN+rVV10, below the bound molecule and every product on the surface that is given. No path to it is given, so the molecule may be held more firmly than these values and rates suggest."]}, "run_times": ["placing of the adsorbate's starts, by geometry alone: 11 s on 4 vCPUs (Intel Xeon).", "relaxations with a learned potential, and not DFT, 2 runs (149 atoms): 2 to 48 s each on one shared H100.", "anneals by molecular dynamics, and relaxations with a learned potential, and not DFT, 3 runs (139 to 149 atoms): 32 to 62 s each on one shared H100.", "search for poses with the learned potential PET-MAD-S 1.6.0 and D3 (149 atoms): 1,749 s on 16 vCPUs (AMD EPYC).", "r²SCAN+rVV10 relaxation, with the learned potential PET-MAD choosing the steps, 16 runs (102 to 149 atoms): 52 to 640 s each on 16 vCPUs (AMD EPYC, Intel Xeon).", "r²SCAN+rVV10 single point, with a search for lower electronic states, 19 runs (102 to 149 atoms): 95 to 1,095 s each on 16 vCPUs (AMD EPYC, Intel Xeon).", "r²SCAN+rVV10 relaxation of a molecule in the DFT code, with the learned potential PET-MAD choosing the steps (47 atoms): 57 s on 16 vCPUs (AMD EPYC).", "r²SCAN+rVV10 single point of a molecule in the DFT code, with a search for lower electronic states, 2 runs (47 atoms): 56 to 218 s each on 16 vCPUs (AMD EPYC, Intel Xeon).", "search for the step's paths with the learned potential PET-MAD and D3(BJ), 3 runs (149 atoms): 5,709 to 9,200 s each on 32 vCPUs (Intel Xeon).", "first guesses at the step's saddles with the learned potential PET-MAD and D3(BJ), 3 runs (149 atoms): 451 to 637 s each on 16 vCPUs (AMD EPYC, Intel Xeon).", "searches for saddles and their ends with a learned potential, and not DFT, 9 runs (149 atoms): 16 to 494 s each on one shared H100.", "turning groups about their bonds, with no energies, 3 runs: 3 to 5 s each on 4 vCPUs (AMD EPYC, Intel Xeon).", "checks of the proposed structures with the learned potential PET-MAD and D3(BJ), 3 runs (149 atoms): 383 to 1,173 s each on 8 vCPUs (AMD EPYC).", "r²SCAN+rVV10 search for saddles and their ends in the DFT code, with the learned potential PET-MAD choosing the steps, 2 runs (149 atoms): 2,155 to 4,352 s each on 32 vCPUs (Intel Xeon).", "r²SCAN+rVV10 relaxation of a molecule in the DFT code, with the learned potential PET-MAD choosing the steps (10 atoms): 22 s on 8 vCPUs (Intel Xeon).", "r²SCAN+rVV10 single point of a molecule in the DFT code, with a search for lower electronic states, 2 runs (10 atoms): 42 to 98 s each on 8 vCPUs (Intel Xeon).", "rev-vdW-DF2 single point of a molecule in the DFT code, with a search for lower electronic states (47 atoms): 29 s on 16 vCPUs (AMD EPYC).", "optB88-vdW single point of a molecule in the DFT code, with a search for lower electronic states (47 atoms): 32 s on 16 vCPUs (AMD EPYC).", "HSE06-D3(BJ) single point of a molecule in the DFT code, with a search for lower electronic states (47 atoms): 15 s on one H200.", "ωB97M-V single point of a molecule in the DFT code, with a search for lower electronic states (47 atoms): 24 s on one H200.", "rev-vdW-DF2 single point of a molecule in the DFT code, with a search for lower electronic states (10 atoms): 69 s on 8 vCPUs (Intel Xeon).", "optB88-vdW single point of a molecule in the DFT code, with a search for lower electronic states (10 atoms): 68 s on 8 vCPUs (Intel Xeon).", "HSE06-D3(BJ) single point of a molecule in the DFT code, with a search for lower electronic states (10 atoms): 91 s on 8 vCPUs (Intel Xeon).", "ωB97M-V single point of a molecule in the DFT code, with a search for lower electronic states (10 atoms): 207 s on 8 vCPUs (Intel Xeon).", "rev-vdW-DF2 single point, with a search for lower electronic states, 3 runs (102 to 149 atoms): 52 to 308 s each on 16 vCPUs (AMD EPYC, Intel Xeon).", "optB88-vdW single point, with a search for lower electronic states, 3 runs (102 to 149 atoms): 65 to 321 s each on 16 vCPUs (AMD EPYC, Intel Xeon).", "HSE06-D3(BJ) single point, with a search for lower electronic states (102 atoms): 20 s on one H200.", "ωB97M-V single point, with a search for lower electronic states (102 atoms): 54 s on one H200.", "rev-vdW-DF2 single points on 2 structures in the DFT code, with a search for lower electronic states (149 atoms): 559 s on 16 vCPUs (Intel Xeon).", "optB88-vdW single points on 2 structures in the DFT code, with a search for lower electronic states (149 atoms): 194 s on 16 vCPUs (AMD EPYC).", "HSE06-D3(BJ) single points on 2 structures in the DFT code, with a search for lower electronic states (149 atoms): 1,159 s on 16 vCPUs (AMD EPYC).", "ωB97M-V single points on 2 structures in the DFT code, with a search for lower electronic states (149 atoms): 6,191 s on 16 vCPUs (Intel Xeon).", "r²SCAN+rVV10 single points on 2 structures in the DFT code, with a search for lower electronic states (149 atoms): 1,615 s on 16 vCPUs (AMD EPYC).", "rev-vdW-DF2 single points on 3 structures in the DFT code, with a search for lower electronic states (149 atoms): 614 s on 16 vCPUs (Intel Xeon).", "optB88-vdW single points on 3 structures in the DFT code, with a search for lower electronic states (149 atoms): 537 s on 16 vCPUs (Intel Xeon).", "HSE06-D3(BJ) single points on 3 structures in the DFT code, with a search for lower electronic states (149 atoms): 5,061 s on 16 vCPUs (Intel Xeon).", "ωB97M-V single points on 3 structures in the DFT code, with a search for lower electronic states (149 atoms): 5,952 s on 16 vCPUs (AMD EPYC).", "r²SCAN+rVV10 single points on 3 structures in the DFT code, with a search for lower electronic states (149 atoms): 2,593 s on 16 vCPUs (AMD EPYC).", "r²SCAN+rVV10 force constants by finite differences in the DFT code, 22 runs (47 to 149 atoms): 172 to 2,786 s each on 16 vCPUs (AMD EPYC, Intel Xeon).", "HSE06-D3(BJ) single point, with a search for lower electronic states, 2 runs (139 to 149 atoms): 707 to 2,255 s each on 16 vCPUs (AMD EPYC, Intel Xeon).", "ωB97M-V single point, with a search for lower electronic states, 2 runs (139 to 149 atoms): 3,174 to 6,846 s each on 16 vCPUs (Intel Xeon).", "r²SCAN+rVV10 force constants by finite differences in the DFT code (10 atoms): 738 s on 8 vCPUs (Intel Xeon)."]}